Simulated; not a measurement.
{"formula": "InCrAsO6", "space_group": "P4_2nm", "property": "band gap and magnetic moments under pressure", "method": {"name": "r²SCAN+U (U = 1 eV on Cr), from cells of slightly less and more volume with the shape and atoms relaxed, at 0 K", "program": "dft", "known_error": "In our tests of r²SCAN on nine mostly stiff crystals without moments, the gap's dE/d ln V was on average 1.0 eV from the measured one and its dE/dP 7 meV per GPa, though a soft crystal's error per GPa can be many times that, and those tests say nothing of a magnet's slopes."}, "notes": ["The remaining notes are on the crystal's structure and ground state.", "r²SCAN+U can choose the wrong magnetic order, or give one to a crystal that really has none."], "caution": "Some of these results are doubtful; see the notes after them.", "values": {"gap_slope_with_pressure_meV_per_GPa": null, "gap_slope_with_log_volume_eV": null, "least_direct_gap_slope_with_log_volume_eV": null, "log_moment_slope_with_log_volume": 1.09, "hydrostatic_bulk_modulus_GPa": 222}, "structure": {"cell": {"a": 4.548, "c": 9.026}, "sites": [["In", "2a", 0, 0, 0], ["Cr", "2a", 0, 0, 0.3306], ["As", "2a", 0, 0, 0.6638], ["O", "4c", 0.1767, 0.1767, 0.5041], ["O", "4c", 0.2036, 0.2036, 0.8133], ["O", "4c", 0.2166, 0.2166, 0.1777]], "relaxed_in": "r²SCAN+U (U = 1 eV on Cr)", "starting_structure": "a calculated one from the Alexandria database"}, "ground_state": {"method": "r²SCAN+U", "program": "dft", "energy_above_hull_meV_per_atom": 127, "band_gap_eV": 0.4, "magnetic_order": "ferromagnetic"}, "notes_on_the_results": {"notes": ["With 1% less and more volume (steps of 0.01 in ln V), and the shape and atoms relaxed, in the same magnetic order, the pressure changes by +2.27 and −2.16 GPa, which is a bulk modulus of 222 GPa. Each 1% of volume changes a by 0.38% and c by 0.24%.", "The r²SCAN+U gap changes by +19 meV when squeezed and by −48 meV when stretched. Those make no single slope. The squeezed side alone gives a dE/d ln V of −1.90 eV and the stretched side −4.79, and neither counts as a result.", "The least direct gap changes by +42 meV when squeezed and by −48 meV when stretched. Those make no single slope. The squeezed side alone gives a dE/d ln V of −4.18 eV and the stretched side −4.79, and neither counts as a result.", "The integral of the spin density's size, which is 0.29 μB per atom, changes by −1.05% when squeezed and by +1.14% when stretched, so d ln m/d ln V is 1.09. The net moment doesn't change.", "The remaining notes are on the crystal's structure and ground state.", "In our tests on oxides of tetravalent or pentavalent Cr, so narrow a gap in r²SCAN with a U was typically a quarter of HSE06's. So it may be several times too narrow, though the only one that we could set against measurement was too wide."]}, "run_times": {"this_property": ["r²SCAN+U relaxation in a fixed cell, 5 runs (18 atoms, 192 k-points, spin-polarised): from 16 s (1 step) to 36 s (4 steps) on 16 vCPUs (AMD EPYC), summing to 2.1 min.", "r²SCAN+U single point with band energies, 3 runs (18 atoms, 192 k-points, spin-polarised): from 15 s (bands at 30 k-points) to 18 s (bands at 31 k-points) on 16 vCPUs (AMD EPYC), summing to 50 s.", "Together these used 47 vCPU-minutes."]}}